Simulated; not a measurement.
{"series": "Br on Se in 2H-WSe₂", "what_changes": "the dopant's concentration, and with it the shape of its ordered array", "about": "These values are gathered from the members' own records, and the series may have further members that aren't given here. A pair of members is compared in the methods that have both. The methods disagree on it if two put it in opposite orders, each by more than any stated margin, and it's otherwise too close to tell if one is within that margin. Signs are counted likewise. A percentage is null where the mean size is within the margin. Agreement between methods doesn't show that they're right.", "quantities": [{"quantity": "free electrons for each dopant, with holes negative", "methods_and_checks": ["Plane-wave PAW calculations in VASP 6.6.1 (our patched build) of ordered supercells with the undoped lattice, on r²SCAN's structures (with rVV10 in a layered host), with no spin–orbit coupling. Our own script unfolds their bands onto the host's."], "members": [{"member": "1% of the Se sites (3.2×10²⁰ cm⁻³)", "note": "In TASK its carriers are neither clearly free nor clearly bound. In TASK a band edge isn't well defined.", "r²SCAN": 1.0, "LAK": 1.0}, {"member": "1.56% of the Se sites (5.0×10²⁰ cm⁻³)", "note": "In TASK it has a moment. In TASK its carriers are neither clearly free nor clearly bound. In TASK a band edge isn't well defined. In r²SCAN it mixes so much with the band that its mass is rough.", "r²SCAN": 1.0, "LAK": 1.0}, {"member": "2.08% of the Se sites (6.7×10²⁰ cm⁻³)", "note": "In HSE06 its carriers are neither clearly free nor clearly bound.", "r²SCAN": 1.0, "TASK": 1.0, "LAK": 1.0}, {"member": "6.25% of the Se sites (2.0×10²¹ cm⁻³)", "note": "In LAK it has a moment. In HSE06, r²SCAN, TASK and LAK it mixes so much with the band that its mass is rough.", "HSE06": 1.0, "r²SCAN": 1.0, "TASK": 1.0, "LAK": 1.0}], "agreement": {"margin": 0.15, "all methods": {"on_each_member's_sign": {"agree": 4, "disagree": 0}, "on_each_pair's_order": {"agree": 0, "disagree": 0, "too_close_to_tell": 6}}, "LAK against r²SCAN": {"on_each_member's_sign": {"agree": 4, "disagree": 0}, "on_each_pair's_order": {"agree": 0, "disagree": 0, "too_close_to_tell": 6}, "mean_difference": 0.0, "mean_absolute_difference_as_percent_of_the_mean_size": 0.0, "mean_absolute_difference_in_changes_between_members_as_percent_of_their_mean_size": null}, "TASK against r²SCAN": {"on_each_member's_sign": {"agree": 2, "disagree": 0}, "on_each_pair's_order": {"agree": 0, "disagree": 0, "too_close_to_tell": 1}, "mean_difference": 0.0, "mean_absolute_difference_as_percent_of_the_mean_size": 0.0, "mean_absolute_difference_in_changes_between_members_as_percent_of_their_mean_size": null}}}, {"quantity": "the change in the gap between the host's band edges, at the undoped lattice, in eV", "methods_and_checks": ["Plane-wave PAW calculations in VASP 6.6.1 (our patched build) of ordered supercells with the undoped lattice, on r²SCAN's structures (with rVV10 in a layered host), with no spin–orbit coupling. Our own script unfolds their bands onto the host's. None of these functionals has the carriers' dynamical screening, which narrows a real doped crystal's gap, and only the hybrid has part of their exchange. The gap's narrowing by carriers missed our check: for Si in β-Ga₂O₃ and Zn in GaAs, HSE06 gave only about 12% of that inferred from measurements, and the meta-GGAs about 5%. For 11 isovalent dopants in tetrahedral hosts and In₂O₃, HSE06's change of gap, with the lattice free, always had the measured sign, and a median error of 0.02 eV, or 18% (15 to 34% in the meta-GGAs). It missed our check on the differences between one host's dopants. The array's shape matters. For 147 dopants in two shapes of cell, scaled to one concentration, r²SCAN's change of gap differed by a median of 0.012 eV (28% of it), and for one in ten by over 0.04 eV, or more than its own size. The edges are the host's own, at Γ and at 0.54 of the way from Γ to K, and each is the mean of any states that the dopant splits, at one k-point of the cell. Its own states, a split-off one or another valley may lie further into the gap."], "members": [{"member": "1% of the Se sites (3.2×10²⁰ cm⁻³)", "note": "In TASK its carriers are neither clearly free nor clearly bound. In TASK a band edge isn't well defined.", "r²SCAN": -0.036, "LAK": -0.036}, {"member": "1.56% of the Se sites (5.0×10²⁰ cm⁻³)", "note": "In TASK it has a moment. In TASK its carriers are neither clearly free nor clearly bound. In TASK a band edge isn't well defined. In r²SCAN it mixes so much with the band that its mass is rough.", "r²SCAN": -0.046, "LAK": -0.044}, {"member": "2.08% of the Se sites (6.7×10²⁰ cm⁻³)", "note": "In HSE06 its carriers are neither clearly free nor clearly bound.", "HSE06": -0.052, "r²SCAN": -0.046, "TASK": -0.048, "LAK": -0.044}, {"member": "6.25% of the Se sites (2.0×10²¹ cm⁻³)", "note": "In LAK it has a moment. In HSE06, r²SCAN, TASK and LAK it mixes so much with the band that its mass is rough.", "HSE06": -0.209, "r²SCAN": -0.139, "TASK": -0.141, "LAK": -0.131}], "agreement": {"margin": 0.01, "all methods": {"on_each_member's_sign": {"agree": 4, "disagree": 0}, "on_each_pair's_order": {"agree": 3, "disagree": 0, "too_close_to_tell": 3}}, "LAK against r²SCAN": {"on_each_member's_sign": {"agree": 4, "disagree": 0}, "on_each_pair's_order": {"agree": 3, "disagree": 0, "too_close_to_tell": 3}, "mean_difference": 0.003, "mean_absolute_difference_as_percent_of_the_mean_size": 4.5, "mean_absolute_difference_in_changes_between_members_as_percent_of_their_mean_size": 7.8}, "HSE06 against r²SCAN": {"on_each_member's_sign": {"agree": 2, "disagree": 0}, "on_each_pair's_order": {"agree": 1, "disagree": 0}, "mean_difference": -0.038, "mean_absolute_difference_as_percent_of_the_mean_size": 41.1, "mean_absolute_difference_in_changes_between_members_as_percent_of_their_mean_size": 68.8}, "TASK against r²SCAN": {"on_each_member's_sign": {"agree": 2, "disagree": 0}, "on_each_pair's_order": {"agree": 1, "disagree": 0}, "mean_difference": -0.002, "mean_absolute_difference_as_percent_of_the_mean_size": 2.2, "mean_absolute_difference_in_changes_between_members_as_percent_of_their_mean_size": 0.0}}}, {"quantity": "the change in the gap once the lattice is free, in eV", "methods_and_checks": ["Plane-wave PAW calculations in VASP 6.6.1 (our patched build) of ordered supercells with the undoped lattice, on r²SCAN's structures (with rVV10 in a layered host), with no spin–orbit coupling. Our own script unfolds their bands onto the host's. None of these functionals has the carriers' dynamical screening, which narrows a real doped crystal's gap, and only the hybrid has part of their exchange. The gap's narrowing by carriers missed our check: for Si in β-Ga₂O₃ and Zn in GaAs, HSE06 gave only about 12% of that inferred from measurements, and the meta-GGAs about 5%. For 11 isovalent dopants in tetrahedral hosts and In₂O₃, HSE06's change of gap, with the lattice free, always had the measured sign, and a median error of 0.02 eV, or 18% (15 to 34% in the meta-GGAs). It missed our check on the differences between one host's dopants. The array's shape matters. For 147 dopants in two shapes of cell, scaled to one concentration, r²SCAN's change of gap differed by a median of 0.012 eV (28% of it), and for one in ten by over 0.04 eV, or more than its own size. The edges are the host's own, at Γ and at 0.54 of the way from Γ to K, and each is the mean of any states that the dopant splits, at one k-point of the cell. Its own states, a split-off one or another valley may lie further into the gap. To that is added the undoped host's change of gap, in r²SCAN+rVV10, under the strain that would free the doped cell."], "members": [{"member": "1% of the Se sites (3.2×10²⁰ cm⁻³)", "note": "In TASK its carriers are neither clearly free nor clearly bound. In TASK a band edge isn't well defined.", "r²SCAN": -0.038, "LAK": -0.038}, {"member": "1.56% of the Se sites (5.0×10²⁰ cm⁻³)", "note": "In TASK it has a moment. In TASK its carriers are neither clearly free nor clearly bound. In TASK a band edge isn't well defined. In r²SCAN it mixes so much with the band that its mass is rough.", "r²SCAN": -0.048, "LAK": -0.046}, {"member": "2.08% of the Se sites (6.7×10²⁰ cm⁻³)", "note": "In HSE06 its carriers are neither clearly free nor clearly bound.", "HSE06": -0.054, "r²SCAN": -0.048, "TASK": -0.05, "LAK": -0.046}, {"member": "6.25% of the Se sites (2.0×10²¹ cm⁻³)", "note": "In LAK it has a moment. In HSE06, r²SCAN, TASK and LAK it mixes so much with the band that its mass is rough.", "HSE06": -0.206, "r²SCAN": -0.136, "TASK": -0.137, "LAK": -0.127}], "agreement": {"margin": 0.01, "all methods": {"on_each_member's_sign": {"agree": 4, "disagree": 0}, "on_each_pair's_order": {"agree": 3, "disagree": 0, "too_close_to_tell": 3}}, "LAK against r²SCAN": {"on_each_member's_sign": {"agree": 4, "disagree": 0}, "on_each_pair's_order": {"agree": 3, "disagree": 0, "too_close_to_tell": 3}, "mean_difference": 0.00325, "mean_absolute_difference_as_percent_of_the_mean_size": 4.8, "mean_absolute_difference_in_changes_between_members_as_percent_of_their_mean_size": 9.2}, "HSE06 against r²SCAN": {"on_each_member's_sign": {"agree": 2, "disagree": 0}, "on_each_pair's_order": {"agree": 1, "disagree": 0}, "mean_difference": -0.038, "mean_absolute_difference_as_percent_of_the_mean_size": 41.3, "mean_absolute_difference_in_changes_between_members_as_percent_of_their_mean_size": 72.7}, "TASK against r²SCAN": {"on_each_member's_sign": {"agree": 2, "disagree": 0}, "on_each_pair's_order": {"agree": 1, "disagree": 0}, "mean_difference": -0.0015, "mean_absolute_difference_as_percent_of_the_mean_size": 1.6, "mean_absolute_difference_in_changes_between_members_as_percent_of_their_mean_size": 1.1}}}, {"quantity": "the electrons' optical mass, in free electron masses", "methods_and_checks": ["Plane-wave PAW calculations in VASP 6.6.1 (our patched build) of ordered supercells with the undoped lattice, on r²SCAN's structures (with rVV10 in a layered host), with no spin–orbit coupling. Our own script unfolds their bands onto the host's. The masses missed our check against measured plasma energies: for 10 pairs of host and dopant, HSE06's median error was 32%, and the meta-GGAs' 19 to 34%. In HSE06, Mo in In₂O₃ got no mass, and counts as a miss. P in Ge was within 1%, Sn in In₂O₃ about 10% too light, C in GaAs 45% too heavy, and Nb in SrTiO₃ 65% too light. Two labs' masses for Al in ZnO themselves differ by a factor of 1.8. Between two shapes of cell, for 120 donors and acceptors in r²SCAN, the dopant's effect on the Fermi level differed by a median of 0.006 eV (2% of its depth), and for one in ten by over 0.04 eV (9%). Its effect on the mass differed by under 4% of the mass for nine in ten."], "members": [{"member": "1% of the Se sites (3.2×10²⁰ cm⁻³)", "note": "In TASK its carriers are neither clearly free nor clearly bound. In TASK a band edge isn't well defined.", "r²SCAN": 0.645, "LAK": 0.645}, {"member": "1.56% of the Se sites (5.0×10²⁰ cm⁻³)", "note": "In TASK it has a moment. In TASK its carriers are neither clearly free nor clearly bound. In TASK a band edge isn't well defined. In r²SCAN it mixes so much with the band that its mass is rough.", "r²SCAN": 0.607}, {"member": "2.08% of the Se sites (6.7×10²⁰ cm⁻³)", "note": "In HSE06 its carriers are neither clearly free nor clearly bound.", "r²SCAN": 0.645, "LAK": 0.631}, {"member": "6.25% of the Se sites (2.0×10²¹ cm⁻³)", "note": "In LAK it has a moment. In HSE06, r²SCAN, TASK and LAK it mixes so much with the band that its mass is rough.", "HSE06": 0.678, "r²SCAN": 0.75, "TASK": 0.766, "LAK": 0.703}], "agreement": {"margin": 0.05, "all methods": {"on_each_member's_sign": {"agree": 3, "disagree": 0}, "on_each_pair's_order": {"agree": 2, "disagree": 0, "too_close_to_tell": 1}}, "LAK against r²SCAN": {"on_each_member's_sign": {"agree": 3, "disagree": 0}, "on_each_pair's_order": {"agree": 2, "disagree": 0, "too_close_to_tell": 1}, "mean_difference": -0.0203, "mean_absolute_difference_as_percent_of_the_mean_size": 3.0, "mean_absolute_difference_in_changes_between_members_as_percent_of_their_mean_size": 44.8}}}, {"quantity": "the electrons' optical mass over that of the undoped host's rigid bands with as many, less one, in %", "methods_and_checks": ["Plane-wave PAW calculations in VASP 6.6.1 (our patched build) of ordered supercells with the undoped lattice, on r²SCAN's structures (with rVV10 in a layered host), with no spin–orbit coupling. Our own script unfolds their bands onto the host's. Between two shapes of cell, for 120 donors and acceptors in r²SCAN, the dopant's effect on the Fermi level differed by a median of 0.006 eV (2% of its depth), and for one in ten by over 0.04 eV (9%). Its effect on the mass differed by under 4% of the mass for nine in ten."], "members": [{"member": "1% of the Se sites (3.2×10²⁰ cm⁻³)", "note": "In TASK its carriers are neither clearly free nor clearly bound. In TASK a band edge isn't well defined.", "r²SCAN": 19.0, "LAK": 19.0}, {"member": "1.56% of the Se sites (5.0×10²⁰ cm⁻³)", "note": "In TASK it has a moment. In TASK its carriers are neither clearly free nor clearly bound. In TASK a band edge isn't well defined. In r²SCAN it mixes so much with the band that its mass is rough.", "r²SCAN": 8.0}, {"member": "2.08% of the Se sites (6.7×10²⁰ cm⁻³)", "note": "In HSE06 its carriers are neither clearly free nor clearly bound.", "r²SCAN": 13.0, "LAK": 12.0}, {"member": "6.25% of the Se sites (2.0×10²¹ cm⁻³)", "note": "In LAK it has a moment. In HSE06, r²SCAN, TASK and LAK it mixes so much with the band that its mass is rough.", "HSE06": 17.0, "r²SCAN": 19.0, "TASK": 20.0, "LAK": 13.0}], "agreement": {"margin": 8.0, "all methods": {"on_each_member's_sign": {"agree": 3, "disagree": 0}, "on_each_pair's_order": {"agree": 0, "disagree": 0, "too_close_to_tell": 3}}, "LAK against r²SCAN": {"on_each_member's_sign": {"agree": 3, "disagree": 0}, "on_each_pair's_order": {"agree": 0, "disagree": 0, "too_close_to_tell": 3}, "mean_difference": -2.33, "mean_absolute_difference_as_percent_of_the_mean_size": 13.7, "mean_absolute_difference_in_changes_between_members_as_percent_of_their_mean_size": null}}}, {"quantity": "the lattice's mean linear strain over the dopants' density, in Å³", "methods_and_checks": [{"for": ["1% of the Se sites (3.2×10²⁰ cm⁻³)", "1.56% of the Se sites (5.0×10²⁰ cm⁻³)"], "about": "r²SCAN+rVV10 in VASP 6.6.1 (our patched build): the stress of an ordered supercell, relaxed at the undoped lattice, over the host's stiffness. Against measured lattices, for 17 dopants in Si, Ge, diamond, GaAs, GaSb and two oxides, the median error in the strain over the dopants' density was 0.25 Å³, or 9%, with every sign right, which passed our check. In those oxides, Nb's in SrTiO₃ was 1% too large, and Sn's in In₂O₃ 37% too small. It has no layered host."}, {"for": ["2.08% of the Se sites (6.7×10²⁰ cm⁻³)", "6.25% of the Se sites (2.0×10²¹ cm⁻³)"], "about": "r²SCAN+rVV10 in VASP 6.6.1 (our patched build): the stress of an ordered supercell, relaxed at the undoped lattice, over the host's stiffness. Against measured lattices, for 17 dopants in Si, Ge, diamond, GaAs, GaSb and two oxides, the median error in the strain over the dopants' density was 0.25 Å³, or 9%, with every sign right, which passed our check. In those oxides, Nb's in SrTiO₃ was 1% too large, and Sn's in In₂O₃ 37% too small. It has no layered host. "}], "members": [{"member": "1% of the Se sites (3.2×10²⁰ cm⁻³)", "note": "In TASK its carriers are neither clearly free nor clearly bound. In TASK a band edge isn't well defined.", "r²SCAN+rVV10": -1.38}, {"member": "1.56% of the Se sites (5.0×10²⁰ cm⁻³)", "note": "In TASK it has a moment. In TASK its carriers are neither clearly free nor clearly bound. In TASK a band edge isn't well defined. In r²SCAN it mixes so much with the band that its mass is rough.", "r²SCAN+rVV10": -1.06}, {"member": "2.08% of the Se sites (6.7×10²⁰ cm⁻³)", "note": "In HSE06 its carriers are neither clearly free nor clearly bound.", "r²SCAN+rVV10": -0.94}, {"member": "6.25% of the Se sites (2.0×10²¹ cm⁻³)", "note": "In LAK it has a moment. In HSE06, r²SCAN, TASK and LAK it mixes so much with the band that its mass is rough.", "r²SCAN+rVV10": -0.1}]}, {"quantity": "the strain across c over the dopants' density, in Å³", "methods_and_checks": [{"for": ["1% of the Se sites (3.2×10²⁰ cm⁻³)", "1.56% of the Se sites (5.0×10²⁰ cm⁻³)"], "about": "r²SCAN+rVV10 in VASP 6.6.1 (our patched build): the stress of an ordered supercell, relaxed at the undoped lattice, over the host's stiffness. Against measured lattices, for 17 dopants in Si, Ge, diamond, GaAs, GaSb and two oxides, the median error in the strain over the dopants' density was 0.25 Å³, or 9%, with every sign right, which passed our check. In those oxides, Nb's in SrTiO₃ was 1% too large, and Sn's in In₂O₃ 37% too small. It has no layered host."}, {"for": ["2.08% of the Se sites (6.7×10²⁰ cm⁻³)", "6.25% of the Se sites (2.0×10²¹ cm⁻³)"], "about": "r²SCAN+rVV10 in VASP 6.6.1 (our patched build): the stress of an ordered supercell, relaxed at the undoped lattice, over the host's stiffness. Against measured lattices, for 17 dopants in Si, Ge, diamond, GaAs, GaSb and two oxides, the median error in the strain over the dopants' density was 0.25 Å³, or 9%, with every sign right, which passed our check. In those oxides, Nb's in SrTiO₃ was 1% too large, and Sn's in In₂O₃ 37% too small. It has no layered host. "}], "members": [{"member": "1% of the Se sites (3.2×10²⁰ cm⁻³)", "note": "In TASK its carriers are neither clearly free nor clearly bound. In TASK a band edge isn't well defined.", "r²SCAN+rVV10": -1.32}, {"member": "1.56% of the Se sites (5.0×10²⁰ cm⁻³)", "note": "In TASK it has a moment. In TASK its carriers are neither clearly free nor clearly bound. In TASK a band edge isn't well defined. In r²SCAN it mixes so much with the band that its mass is rough.", "r²SCAN+rVV10": -1.09}, {"member": "2.08% of the Se sites (6.7×10²⁰ cm⁻³)", "note": "In HSE06 its carriers are neither clearly free nor clearly bound.", "r²SCAN+rVV10": -1.02}, {"member": "6.25% of the Se sites (2.0×10²¹ cm⁻³)", "note": "In LAK it has a moment. In HSE06, r²SCAN, TASK and LAK it mixes so much with the band that its mass is rough.", "r²SCAN+rVV10": -0.3}]}, {"quantity": "the strain along c over the dopants' density, in Å³", "methods_and_checks": [{"for": ["1% of the Se sites (3.2×10²⁰ cm⁻³)", "1.56% of the Se sites (5.0×10²⁰ cm⁻³)"], "about": "r²SCAN+rVV10 in VASP 6.6.1 (our patched build): the stress of an ordered supercell, relaxed at the undoped lattice, over the host's stiffness. Against measured lattices, for 17 dopants in Si, Ge, diamond, GaAs, GaSb and two oxides, the median error in the strain over the dopants' density was 0.25 Å³, or 9%, with every sign right, which passed our check. In those oxides, Nb's in SrTiO₃ was 1% too large, and Sn's in In₂O₃ 37% too small. It has no layered host."}, {"for": ["2.08% of the Se sites (6.7×10²⁰ cm⁻³)", "6.25% of the Se sites (2.0×10²¹ cm⁻³)"], "about": "r²SCAN+rVV10 in VASP 6.6.1 (our patched build): the stress of an ordered supercell, relaxed at the undoped lattice, over the host's stiffness. Against measured lattices, for 17 dopants in Si, Ge, diamond, GaAs, GaSb and two oxides, the median error in the strain over the dopants' density was 0.25 Å³, or 9%, with every sign right, which passed our check. In those oxides, Nb's in SrTiO₃ was 1% too large, and Sn's in In₂O₃ 37% too small. It has no layered host. "}], "members": [{"member": "1% of the Se sites (3.2×10²⁰ cm⁻³)", "note": "In TASK its carriers are neither clearly free nor clearly bound. In TASK a band edge isn't well defined.", "r²SCAN+rVV10": -1.49}, {"member": "1.56% of the Se sites (5.0×10²⁰ cm⁻³)", "note": "In TASK it has a moment. In TASK its carriers are neither clearly free nor clearly bound. In TASK a band edge isn't well defined. In r²SCAN it mixes so much with the band that its mass is rough.", "r²SCAN+rVV10": -1.02}, {"member": "2.08% of the Se sites (6.7×10²⁰ cm⁻³)", "note": "In HSE06 its carriers are neither clearly free nor clearly bound.", "r²SCAN+rVV10": -0.79}, {"member": "6.25% of the Se sites (2.0×10²¹ cm⁻³)", "note": "In LAK it has a moment. In HSE06, r²SCAN, TASK and LAK it mixes so much with the band that its mass is rough.", "r²SCAN+rVV10": 0.28}]}]}